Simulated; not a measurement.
{"material": "amorphous SiO₂/largely crystalline HfO₂ with an oxide layer of 75% Lu and 25% Ho", "family": "dipole layers between amorphous silica and largely crystalline hafnia", "design": {"dopant": "Ho", "codopant": "Lu", "share": 75}, "added_cations_1e14_per_cm2": {"Ho": 1.81, "Lu": 5.44}, "method": "Learned potentials made this structure. NEP89 quenched the two films, and PET-MAD relaxed them, and then, with every mass set to 25 u, melted the middle of the stack at 5000 K, held it at 3200 K for 4.5 ps, cooled it to 1400 K in 9 ps and then to 100 K, and relaxed it. r²SCAN in our DFT code at 500 eV (PAW, Γ point, dipole correction) then relaxed it for up to 12 steps, towards 0.12 eV/Å. Atoms tagged 0 stayed where the potentials put them, and those tagged 2 moved as one body. The undoped stacks' and crystalline oxides' values were calculated beforehand in our DFT code, with the same PAW files. A threshold shift is the vacuum step of a blank, which is the same stack with a layer of HfO₂, less this stack's. The learned potential is poor for open 4f shells, so it melted Y in place of Ho, and only the DFT relaxation tells the two apart. There Ho is trivalent, with its 4f electrons held in the core, so their levels are left out of the gap.", "check_against_measurements": "This method missed its check: for six elements, differences between mean shifts were 0.32 V off, where 0.25 was allowed and predicting no change gives 0.44. That supports a large change's direction, and not its size. The other quantities are unchecked. No measured shift was compared for Ho. No measured shift was compared for Lu.", "limits": "There is no silicon channel, gate metal or fixed charge, and the layer was put at the interface by hand. The potentials have no explicit long-range electrostatics. PET-MAD's energies favour large dipoles more than r²SCAN's do, so it probably exaggerates differences between layers. The slab's free faces can set its gap. The melt's height is fixed by an assumed volume for each oxide, which the added thickness mostly repeats.", "note": "This is one small glass. Its step scatters from glass to glass by 0.6 to 1.2 V, depending on the layer, so only the mean of many is a prediction. A state's shares are as our DFT code divides it among the atoms, and another division would give other shares.", "caution": "Some of these results are doubtful; see the notes after them.", "zero_of_the_shifts": "The blank only adds HfO₂ to HfO₂, which should shift nothing, yet its vacuum step lies 0.26 ± 0.05 V from that of the stack with no layer, for an unknown cause. So the zero of these shifts is unsure by about that much, and those from the blank were mostly more negative than the measured ones. This layer's mean shift is negative from the blank and positive from the stack with no layer, so the calculation doesn't show which way it moves a threshold.", "threshold_shift_of_all_cells_V": {"mean": -0.136, "standard_error": 0.077, "cells": 128, "mean_from_the_stack_with_no_layer": 0.129}, "r2SCAN": {"vacuum_step_hafnia_less_silica_eV": -1.342, "slab_gap_eV": 4.096, "highest_filled_state_shares": {"O": 0.76, "Si": 0.03, "Hf": 0.0, "Lu": 0.21, "Ho": 0.0}, "lowest_empty_state_shares": {"O": 0.57, "Si": 0.01, "Hf": 0.31, "Lu": 0.1, "Ho": 0.0}, "threshold_shift_V": -0.054, "largest_force_left_eV_per_angstrom": 0.109, "dopants": {"Ho": {"effective_coordination_number": 6.54, "oxygen_bond_angstrom": 2.296, "share_of_its_oxygens_on_Si": 0.5, "share_of_its_oxygens_on_Hf": 0.58}, "Lu": {"effective_coordination_number": 5.0, "oxygen_bond_angstrom": 2.19, "share_of_its_oxygens_on_Si": 0.39, "share_of_its_oxygens_on_Hf": 0.64}}, "Si_O_Si_bridges": 41, "oxygens_on_one_Si": 14, "O_O_bonds": 0}, "structure_from_the_learned_potentials": {"cell_angstrom": [10.5, 10.5, 29.0], "elements": "O O Si O Si O O O O O Si Si O O O O O O O Si O O Si O O O O O Si O O O O Si O Si O Si O O Si O O O Si O O O Si O Si Si Si Si Si O O O O O O O O O Si Si Si Si O Si O Si O O O Hf O O O O O O O Hf Hf O O O O O Hf Hf O O O O O O Hf Hf O O Hf O Hf O O Hf Hf O Hf Hf O O Hf O Hf O O Hf O O O O O O Hf O Hf O O Hf O O O Hf O Hf Hf O O Hf Hf O O O Lu Ho Lu O O Lu O O O O O O Lu Ho O Lu Lu O", "tags": "11101100100001111100010011001010101110101001101101000000001100000111111121221212111222211121221111211111122112211222122221212222112211121122211211111111111111111111", "positions_angstrom": [[0.069, 1.721, 12.573], [10.405, 4.198, 9.571], [2.061, 0.526, 9.487], [2.556, 7.418, 8.723], [10.162, 0.817, 11.291], [2.257, 7.879, 13.824], [2.048, 0.667, 7.896], [3.734, 3.728, 5.962], [1.811, 9.491, 9.851], [0.396, 8.59, 7.678], [4.088, 7.032, 8.372], [5.14, 9.681, 6.843], [4.251, 5.845, 7.285], [4.168, 3.435, 10.702], [6.326, 1.652, 14.325], [10.351, 8.883, 14.844], [0.222, 7.366, 9.929], [2.748, 3.646, 14.735], [7.866, 5.01, 7.573], [4.957, 4.532, 6.646], [5.914, 10.472, 8.045], [8.155, 0.043, 9.346], [1.022, 4.642, 8.536], [4.654, 8.32, 7.582], [6.173, 1.62, 10.343], [6.256, 9.015, 10.208], [7.579, 8.41, 7.874], [7.849, 2.363, 8.312], [6.928, 3.206, 14.321], [9.134, 9.117, 5.801], [8.878, 1.878, 10.827], [1.551, 3.405, 7.624], [7.137, 4.126, 10.02], [1.189, 8.236, 9.026], [7.589, 7.912, 12.179], [0.7, 7.652, 14.325], [3.422, 5.754, 11.738], [7.139, 3.821, 8.392], [6.002, 5.6, 11.871], [9.204, 5.132, 5.43], [2.89, 4.414, 10.869], [6.347, 9.361, 5.768], [3.873, 10.435, 6.17], [2.37, 4.936, 9.459], [6.356, 8.779, 11.816], [7.524, 7.031, 5.687], [4.924, 7.915, 12.228], [0.822, 1.292, 10.203], [2.306, 0.413, 6.312], [3.526, 1.01, 10.013], [7.704, 5.474, 6.024], [7.001, 9.549, 8.868], [0.225, 5.644, 5.818], [2.143, 3.384, 6.082], [7.676, 8.526, 6.248], [5.615, 3.677, 7.863], [6.231, 4.824, 5.618], [2.024, 1.841, 5.579], [4.873, 6.683, 9.753], [7.31, 3.542, 12.737], [0.423, 7.21, 5.362], [0.58, 5.734, 7.411], [1.295, 9.807, 5.646], [1.266, 4.502, 5.253], [0.193, 8.676, 6.086], [4.815, 6.515, 11.352], [7.291, 4.708, 11.555], [7.707, 1.552, 9.726], [8.737, 5.386, 11.638], [5.342, 0.69, 13.49], [9.867, 9.801, 11.53], [4.626, 1.875, 10.811], [9.332, 7.07, 21.912], [9.824, 1.133, 17.758], [7.582, 9.823, 23.686], [5.835, 8.534, 23.306], [5.978, 8.218, 15.834], [2.337, 4.55, 21.722], [8.184, 6.01, 15.276], [4.086, 2.14, 23.745], [2.742, 2.813, 18.932], [7.724, 3.539, 19.122], [8.258, 3.193, 15.324], [9.339, 3.292, 23.31], [0.584, 0.706, 22.212], [5.84, 4.542, 21.726], [0.588, 2.14, 23.739], [4.037, 0.511, 20.087], [0.762, 0.498, 20.108], [3.897, 6.146, 15.01], [9.333, 8.535, 23.305], [9.363, 4.653, 19.339], [4.08, 9.824, 23.68], [7.584, 7.383, 23.733], [2.453, 5.317, 17.689], [4.587, 10.159, 17.48], [4.122, 5.449, 20.074], [7.746, 6.002, 20.072], [7.584, 5.951, 22.206], [10.085, 10.086, 16.426], [0.752, 6.449, 15.524], [5.224, 3.436, 18.332], [4.548, 1.585, 18.431], [0.409, 6.099, 19.91], [6.546, 9.826, 17.118], [4.081, 7.385, 23.732], [4.084, 4.58, 23.678], [0.87, 1.908, 18.742], [2.466, 9.826, 19.68], [0.58, 9.826, 23.677], [4.083, 5.954, 22.206], [9.689, 4.877, 15.713], [6.562, 1.055, 18.198], [7.588, 2.138, 23.747], [4.085, 0.706, 22.218], [0.586, 4.581, 23.674], [4.124, 8.007, 14.701], [5.838, 9.793, 21.728], [2.335, 7.073, 21.908], [5.839, 3.289, 23.313], [2.337, 1.821, 21.924], [0.177, 6.774, 13.089], [5.834, 7.067, 21.916], [0.469, 3.499, 19.852], [2.332, 9.796, 21.722], [9.337, 4.546, 21.723], [2.337, 3.292, 23.308], [5.837, 1.817, 21.931], [3.081, 0.195, 16.154], [8.149, 0.042, 16.155], [9.335, 1.821, 21.926], [7.586, 0.704, 22.219], [10.469, 8.689, 17.827], [9.018, 6.173, 17.832], [0.116, 4.095, 14.129], [2.333, 8.537, 23.302], [2.603, 8.025, 19.148], [6.008, 4.83, 19.482], [0.583, 5.956, 22.2], [7.589, 4.579, 23.681], [9.328, 9.796, 21.726], [7.224, 6.81, 16.78], [2.302, 4.68, 19.551], [0.585, 7.385, 23.728], [5.881, 5.799, 17.705], [2.924, 8.61, 16.18], [9.557, 7.668, 11.579], [4.182, 4.27, 16.319], [1.74, 7.289, 17.43], [1.161, 0.717, 15.538], [6.231, 10.122, 12.683], [9.22, 7.719, 19.368], [4.314, 10.325, 14.457], [3.907, 1.964, 16.524], [5.857, 4.135, 15.011], [7.522, 8.428, 18.121], [9.912, 3.762, 17.436], [4.467, 1.514, 12.4], [10.109, 3.748, 11.539], [2.141, 5.401, 13.724], [2.124, 0.394, 17.968], [1.268, 2.335, 14.139], [8.105, 2.288, 17.328], [1.763, 3.922, 11.925]]}, "structure_after_r2SCAN": {"cell_angstrom": [10.5, 10.5, 29.0], "elements": "O O Si O Si O O O O O Si Si O O O O O O O Si O O Si O O O O O Si O O O O Si O Si O Si O O Si O O O Si O O O Si O Si Si Si Si Si O O O O O O O O O Si Si Si Si O Si O Si O O O Hf O O O O O O O Hf Hf O O O O O Hf Hf O O O O O O Hf Hf O O Hf O Hf O O Hf Hf O Hf Hf O O Hf O Hf O O Hf O O O O O O Hf O Hf O O Hf O O O Hf O Hf Hf O O Hf Hf O O O Lu Ho Lu O O Lu O O O O O O Lu Ho O Lu Lu O", "tags": "11101100100001111100010011001010101110101001101101000000001100000111111121221212111222211121221111211111122112211222122221212222112211121122211211111111111111111111", "positions_angstrom": [[0.067, 1.87, 12.59], [10.437, 4.2, 9.601], [2.097, 0.532, 9.492], [2.556, 7.418, 8.723], [10.206, 0.937, 11.311], [2.505, 8.083, 13.683], [2.048, 0.667, 7.896], [3.734, 3.728, 5.962], [1.826, 9.498, 9.84], [0.396, 8.59, 7.678], [4.088, 7.032, 8.372], [5.14, 9.681, 6.843], [4.251, 5.845, 7.285], [4.233, 3.506, 10.552], [6.613, 1.829, 14.126], [10.588, 9.088, 14.669], [0.222, 7.375, 9.926], [2.902, 3.908, 14.755], [7.866, 5.01, 7.573], [4.957, 4.532, 6.646], [5.914, 10.472, 8.045], [8.154, 0.041, 9.358], [1.022, 4.642, 8.536], [4.654, 8.32, 7.582], [6.209, 1.673, 10.306], [6.34, 8.923, 10.194], [7.579, 8.41, 7.874], [7.849, 2.363, 8.312], [7.189, 3.392, 14.212], [9.134, 9.117, 5.801], [8.925, 1.939, 10.786], [1.551, 3.405, 7.624], [7.165, 4.199, 9.993], [1.189, 8.236, 9.026], [7.642, 8.049, 12.361], [0.954, 7.867, 14.164], [3.513, 5.813, 11.677], [7.139, 3.821, 8.392], [6.086, 5.689, 11.853], [9.204, 5.132, 5.43], [2.967, 4.469, 10.812], [6.347, 9.361, 5.768], [3.873, 10.435, 6.17], [2.374, 4.981, 9.434], [6.448, 8.866, 11.809], [7.524, 7.031, 5.687], [5.005, 8.01, 12.204], [0.912, 1.337, 10.246], [2.306, 0.413, 6.312], [3.57, 1.013, 10.027], [7.704, 5.474, 6.024], [7.001, 9.549, 8.868], [0.225, 5.644, 5.818], [2.143, 3.384, 6.082], [7.676, 8.526, 6.248], [5.615, 3.677, 7.863], [6.231, 4.824, 5.618], [2.024, 1.841, 5.579], [4.923, 6.708, 9.724], [7.652, 3.73, 12.645], [0.423, 7.21, 5.362], [0.58, 5.734, 7.411], [1.295, 9.807, 5.646], [1.266, 4.502, 5.253], [0.193, 8.676, 6.086], [4.898, 6.598, 11.323], [7.402, 4.87, 11.464], [7.749, 1.561, 9.722], [8.806, 5.628, 11.464], [5.56, 0.901, 13.345], [9.913, 9.922, 11.553], [4.668, 1.954, 10.742], [9.759, 7.487, 21.681], [10.204, 1.418, 17.541], [8.009, 10.24, 23.454], [6.262, 8.951, 23.074], [6.282, 8.478, 15.638], [2.763, 4.967, 21.491], [8.509, 6.23, 15.051], [4.513, 2.557, 23.513], [3.145, 3.214, 18.605], [8.144, 3.86, 18.997], [8.487, 3.428, 15.243], [9.765, 3.708, 23.079], [1.01, 1.123, 21.98], [6.267, 4.959, 21.494], [1.015, 2.557, 23.508], [4.429, 0.915, 19.878], [1.168, 0.95, 19.882], [4.162, 6.346, 14.837], [9.76, 8.952, 23.073], [9.779, 4.998, 19.153], [4.506, 10.241, 23.449], [8.01, 7.799, 23.501], [2.858, 5.699, 17.496], [4.908, 10.413, 17.332], [4.549, 5.81, 19.843], [8.154, 6.371, 19.841], [8.011, 6.368, 21.974], [10.382, 10.4, 16.179], [1.03, 6.678, 15.379], [5.665, 3.728, 18.13], [4.924, 1.9, 18.19], [0.799, 6.497, 19.636], [6.856, 10.09, 16.909], [4.508, 7.801, 23.5], [4.511, 4.996, 23.446], [1.234, 2.324, 18.464], [2.848, 10.238, 19.46], [1.006, 10.242, 23.445], [4.509, 6.37, 21.974], [9.996, 5.121, 15.571], [6.918, 1.301, 18.028], [8.015, 2.555, 23.515], [4.511, 1.123, 21.986], [1.012, 4.998, 23.442], [4.384, 8.206, 14.553], [6.265, 10.21, 21.496], [2.762, 7.49, 21.676], [6.265, 3.705, 23.081], [2.764, 2.237, 21.692], [0.419, 6.941, 12.963], [6.26, 7.483, 21.684], [0.912, 3.875, 19.668], [2.758, 10.213, 21.491], [9.763, 4.962, 21.491], [2.764, 3.709, 23.077], [6.264, 2.234, 21.699], [3.415, 0.449, 15.985], [8.452, 0.334, 15.954], [9.762, 2.238, 21.695], [8.012, 1.12, 21.988], [10.787, 9.046, 17.604], [9.4, 6.462, 17.578], [0.345, 4.29, 13.973], [2.76, 8.953, 23.07], [2.913, 8.427, 18.963], [6.421, 5.155, 19.258], [1.01, 6.372, 21.969], [8.015, 4.996, 23.449], [9.755, 10.213, 21.494], [7.589, 7.108, 16.529], [2.727, 5.034, 19.332], [1.011, 7.802, 23.496], [6.299, 6.083, 17.476], [3.208, 8.875, 16.026], [9.584, 7.787, 11.583], [4.459, 4.517, 16.163], [2.012, 7.612, 17.305], [1.514, 0.949, 15.303], [6.339, 10.333, 12.438], [9.569, 8.065, 19.14], [4.599, 10.502, 14.319], [4.355, 2.196, 16.259], [6.073, 4.328, 14.798], [7.873, 8.72, 17.891], [10.324, 4.011, 17.3], [4.552, 1.736, 12.371], [10.139, 3.903, 11.617], [2.353, 5.614, 13.654], [2.523, 0.828, 17.773], [1.621, 2.545, 13.848], [8.448, 2.549, 17.232], [1.916, 3.935, 11.924]]}, "notes_on_the_results": {"known_limit": "Where our DFT code holds a lanthanide's 4f shell in the core, it uses pslibrary's PAW files with an added f projector. That projector was set by agreement with VASP, so a repeat in VASP isn't wholly independent. "}, "run_times": ["melt and quench of 2 cells with the learned potential PET-MAD, 64 runs (164 atoms): 2,231 to 6,120 s each on 4 vCPUs (AMD EPYC, Intel Xeon).", "r²SCAN relaxation in our DFT code, 128 runs (164 atoms): 119 to 1,340 s each on 16 vCPUs (AMD EPYC, Intel Xeon).", "HSE06 single point in our DFT code, 4 runs (164 atoms): 562 to 1,025 s each on 16 vCPUs (AMD EPYC, Intel Xeon)."]}